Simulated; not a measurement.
{"formula": "Hf4NbPd3", "space_group": "P4/mmm", "property": "orbital make-up of the electronic states", "method": {"name": "r²SCAN, with Löwdin's projections of the states", "program": "our DFT code", "known_error": "In our tests on 61 crystals, our DFT code and VASP agreed within 0.05 eV on a centre and 1 point on a share nine times in ten, but another choice of orbitals often changes a share by 10 to 60% of itself, and typically moves a centre by 0.1 eV, or by 0.3 for an early metal's d and 0.7 for a metal's p."}, "notes": ["Our DFT code projects the states on free atoms' orbitals, made orthogonal by Löwdin's method, and our own script averages over energy, so counts and shares are approximate.", "A shell's centre is the mean energy of the middle 80% of its filled states, over all its element's atoms, and its marks are the means around their 10% and 90% points. Its count includes its share of the bonds, so a formally empty shell has one too.", "Energies are from the Fermi level, and states are counted down to −12 eV, or −17 for Hf 5d and Nb 4d. A shell may have gaps between its marks, so its centre is a mean and needn't be a level. Weight in a distant band can pull a mark far out, and the centre too.", "Densities of states are of both spins, and are converged to about 5%, except beside narrow peaks and in dips. Those at the Fermi level are averaged over about 0.1 eV, so beside a steep edge they take in its tail.", "The rest of the states lies in shells that aren't named, such as most elements' outer s, or in no orbital, as between the atoms. Most metals' empty p shells aren't projected on, so their neighbours' counts and shares take in part of that weight.", "These states are calculated without spin–orbit coupling, which would split Hf 5d."], "structure": {"cell": {"a": 3.281, "c": 13.77}, "sites": [["Hf", "2g", 0, 0, 0.1296], ["Hf", "2g", 0, 0, 0.3775], ["Nb", "1c", 0.5, 0.5, 0], ["Pd", "1d", 0.5, 0.5, 0.5], ["Pd", "2h", 0.5, 0.5, 0.2547]], "relaxed_in": "r²SCAN", "starting_structure": "a calculated one from the Alexandria database"}, "values": {"filled_shells": {"Hf 5d": {"electrons_per_atom": 2.9, "centre_eV": -2.36, "lower_mark_eV": -4.9, "upper_mark_eV": -0.3}, "Nb 4d": {"electrons_per_atom": 4.4, "centre_eV": -1.61, "lower_mark_eV": -3.3, "upper_mark_eV": -0.3}, "Pd 4d": {"electrons_per_atom": 9.2, "centre_eV": -4.02, "lower_mark_eV": -5.1, "upper_mark_eV": -2.5}}, "states_at_the_fermi_level_per_eV_per_atom": 0.98, "mean_states_per_eV_per_atom_in_ranges_from_the_fermi_level": {"−1.5 to 0 eV": 0.82, "−0.3 to 0 eV": 0.91, "0 to 0.3 eV": 0.93, "0 to 1.5 eV": 0.92}, "shares_at_the_fermi_level_percent": {"Hf 5d": 56, "Nb 4d": 18, "Pd 4d": 11, "the rest": 15}, "states_at_the_fermi_level_per_eV_per_atom_of_its_element": {"Hf 5d": 1.11, "Nb 4d": 1.42, "Pd 4d": 0.29}}, "ground_state": {"method": "r²SCAN", "program": "our DFT code", "energy_above_hull_meV_per_atom": 82, "magnetic_order": "none"}, "notes_on_the_results": {"notes": ["Within 1.5 eV of the Fermi level the density of states, per eV and atom and averaged over about 0.1 eV, is highest (1.23) at +0.80 eV. Within 1.5 eV of the Fermi level it is lowest (0.62) at +1.15 eV."]}, "run_times": {"this_property": ["Our DFT code, r²SCAN single point with density of states (8 atoms, 363 k-points, 2,000-point k-mesh for the density of states): 10 s on 16 vCPUs (AMD EPYC)."]}}